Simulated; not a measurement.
{"formula": "Sr3(AsO4)2", "space_group": "P2_1/c", "property": "spin–orbit splittings at the band edges", "method": {"name": "r²SCAN with spin–orbit coupling", "program": "dft", "known_error": "In our tests on 11 semiconductors with no atom heavier than tellurium, r²SCAN's split-off energies were typically 5% under the measured ones (in Carrier and Wei, arXiv:cond-mat/0403409), while its gaps are usually too narrow, and its spin splittings have had only one test against measurement (Sakano et al., arXiv:1205.3005)."}, "notes": ["The bands, and so the gap, were made self-consistent with spin–orbit coupling, with no atom moved.", "The crystal has an inversion, which with time reversal keeps every level twofold, so no band's spins are split.", "Coordinates of k are in the reciprocal axes of the conventional cell.", "The remaining notes are on the crystal's structure and ground state.", "The gap in r²SCAN is typically 20 to 30% too narrow, by our tests."], "caution": "The crystal's structure or ground state is in some doubt; see the notes after the results.", "values": {"r²SCAN_gap_without_the_coupling_eV": 4.59, "r²SCAN_gap_with_the_coupling_eV": 4.59, "valence_top_at": "near k = (0.25, 0, −0.13)", "conduction_bottom_at": "Γ", "valence_spin_splitting_meV": 0, "valence_spin_splitting_coefficient_α_eV_Å": 0, "conduction_spin_splitting_meV": 0, "conduction_spin_splitting_coefficient_α_eV_Å": 0}, "structure": {"cell": {"a": 5.924, "b": 10.481, "c": 9.447, "beta": 128.99}, "sites": [["Sr", "2a", 0, 0, 0], ["Sr", "4e", 0.161, 0.141, 0.6776], ["As", "4e", 0.3178, 0.6918, 0.3196], ["O", "4e", 0.0825, 0.5918, 0.1457], ["O", "4e", 0.2057, 0.6548, 0.7689], ["O", "4e", 0.3323, 0.6494, 0.499], ["O", "4e", 0.3537, 0.1737, 0.1264]], "relaxed_in": "r²SCAN", "starting_structure": "a calculated one from the Alexandria database"}, "ground_state": {"method": "r²SCAN", "program": "dft", "energy_above_hull_meV_per_atom": 73, "magnetic_order": "none"}, "notes_on_the_results": {"notes": ["Without the coupling, neither edge is a threefold level that lies clear of the other bands, so no split-off energy is given.", "The remaining notes are on the crystal's structure and ground state.", "The crystal's relaxation moved far from the starting structure.", "The crystal lies 73 meV per atom above another structure of this formula, one from the Materials Project in space group R-3m."]}, "run_times": {"this_property": ["r²SCAN+SOC single point with band energies (26 atoms, 24 k-points, with a search for the band edges over many further k-points): 23 s on 16 vCPUs (AMD EPYC)."]}}